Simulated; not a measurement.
{"formula": "Ti3CO3", "space_group": "P2_1/m", "property": "band gap", "method": {"name": "HSE06, without phonons or spin–orbit coupling", "program": "dft", "known_error": "In our tests HSE06 closed several narrow gaps, of up to 0.3 eV, and an optical one of 0.75 eV. A zero can also be false where the real crystal has a lower symmetry."}, "notes": ["The calculation keeps the crystal's symmetry, so it could miss a gap that needs orbitals or charges to order, or atoms to pair."], "structure": {"cell": {"a": 6.024, "b": 2.991, "c": 8.278, "beta": 92.73}, "sites": [["Ti", "2e", 0.1118, 0.25, 0.3709], ["Ti", "2e", 0.1538, 0.25, 0.8836], ["Ti", "2e", 0.6292, 0.25, 0.3616], ["C", "2e", 0.1333, 0.25, 0.6322], ["O", "2e", 0.0857, 0.25, 0.1227], ["O", "2e", 0.6258, 0.25, 0.6178], ["O", "2e", 0.642, 0.25, 0.1231]], "relaxed_in": "r²SCAN", "starting_structure": "a calculated one from the Alexandria database"}, "values": {"band_gap_eV": 0.0}, "ground_state": {"method": "r²SCAN", "program": "dft", "energy_above_hull_meV_per_atom": 27, "band_gap_eV": 0.0, "magnetic_order": "none"}, "notes_on_the_results": {"notes": ["The valence and conduction bands overlap, by at least 0.20 eV."]}, "run_times": {"this_property": ["HSE06 single point with band energies (14 atoms, 135 k-points, bands at 11 k-points): 6.1 min on 16 vCPUs (Intel Xeon).", "HSE06 single point (14 atoms, 135 k-points): 72 s on 16 vCPUs (AMD EPYC).", "Together these used 2.0 vCPU-hours."]}}